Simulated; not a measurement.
{"formula": "Ti5VSb2", "space_group": "P-4m2", "property": "magnetic ordering temperature, exchange couplings and magnons", "method": {"name": "r²SCAN linear response, with a classical Monte Carlo", "program": "The DFT code and UppASD 6.0.2"}, "notes": ["The spins are turned slightly, with all the electrons free to relax, and the energy is mapped on E = −Σ J e·e over pairs of unit vectors, so a positive J favours parallel spins.", "The response is on a k-mesh of 432 points, with 172 empty bands and a smearing of 0.1 eV.", "The Curie–Weiss temperature is much rougher than an ordering temperature, and can have the wrong sign where couplings compete.", "A coupling's neighbours are the number of such pairs that an atom of its first site has, on average.", "An element's sites are numbered as they come in the structure.", "The values leave out spin–orbit coupling.", "The remaining notes are on the crystal's structure and ground state.", "r²SCAN can give a metal moments that are too large, or that the real one lacks, and can choose the wrong order."], "caution": "Some of these results are doubtful; see the notes after them.", "structure": {"cell": {"a": 5.15, "c": 5.22}, "sites": [["Ti", "1a", 0, 0, 0], ["Ti", "4k", 0.248, 0.5, 0.2492], ["V", "1d", 0, 0, 0.5], ["Sb", "2g", 0, 0.5, 0.7495]], "relaxed_in": "r²SCAN", "starting_structure": "a calculated one from the Open Quantum Materials Database"}, "values": {"neel_temperature_K": 326, "mean_field_temperature_K": 427, "curie_weiss_temperature_K": -169, "model_keeps_the_order": true, "magnon_bandwidth_meV": 109, "fastest_magnon_speed_km_per_s": 39, "slowest_magnon_speed_km_per_s": 27, "mean_spins_with_what_they_induce_μB": {"V": 3.06}, "chief_couplings": [{"pair": "V–V", "distance_Å": 5.15, "neighbours": 4, "spins": "opposed", "J_meV": -12.2}, {"pair": "V–V", "distance_Å": 5.22, "neighbours": 2, "spins": "parallel", "J_meV": 20.1}, {"pair": "V–V", "distance_Å": 7.28, "neighbours": 4, "spins": "parallel", "J_meV": -0.9}, {"pair": "V–V", "distance_Å": 7.33, "neighbours": 8, "spins": "opposed", "J_meV": -2.9}, {"pair": "V–V", "distance_Å": 10.3, "neighbours": 4, "spins": "parallel", "J_meV": -4.9}, {"pair": "V–V", "distance_Å": 11.52, "neighbours": 8, "spins": "opposed", "J_meV": -2.9}, {"pair": "V–V", "distance_Å": 11.55, "neighbours": 8, "spins": "parallel", "J_meV": 2.9}]}, "ground_state": {"method": "r²SCAN", "program": "dft", "energy_above_hull_meV_per_atom": 26, "magnetic_order": "antiferromagnetic"}, "notes_on_the_results": {"notes": ["With all its spins parallel, the crystal lies 36 meV per spin above this order in r²SCAN, which is far less than in the model. So its spins don't follow the model, and none of these values can be relied on.", "In this calculation it is a metal. The moment on Ti1 (0.73 μB) counts as induced, and not as a spin.", "All of one atom's couplings add up to: V +110 meV. In such a sum each counts as positive where it favours this order. The model fades them out between 7 and 14 Å, and each sum is of the faded ones, though the chief couplings are given whole. In the model, parallel spins lie 77 meV per spin above this order, with the structure held.", "In the model this order is stable against every small turn, so no spiral, canting or other order lies lower.", "The magnons are from linear spin-wave theory without anisotropy. The higher magnons would be broadened by the electrons' spin flips."]}, "run_times": {"this_property": ["r²SCAN single point (16 atoms, 54 k-points, spin-polarised, light settings): 21 s on 4 vCPUs (AMD EPYC).", "r²SCAN single point with exchange couplings (16 atoms, 432 k-points, spin-polarised): 48 min on 16 vCPUs (AMD EPYC).", "UppASD, classical Heisenberg Monte Carlo temperature scan with the model's ground state and spin waves (2 spins and 80 couplings per cell, supercells of some thousands of spins): 31 s on 16 vCPUs (AMD EPYC).", "Together these used 13 vCPU-hours."]}}